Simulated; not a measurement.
{"formula": "Dy2Cu(SO4)2(TeO3)2", "space_group": "P-1", "property": "magnetic ground state among collinear orders", "method": {"name": "r²SCAN", "program": "our DFT code", "known_error": "On insulators without a U in our tests, it told rightly whether a magnet has a net moment or is an antiferromagnet in 124 of 135, missed measured ordered moments by 0.4 μB on average, and gave an order to 9 of 22 that really have none. Its competing phases and elements may have used one too. Put on one zero, their energies agreed within 0.13 meV per atom in nine of ten, but about one magnetic run in fifty ended in another state."}, "notes": ["The moments are spins alone, and a site's is that within a sphere whose radius is about 0.4 of its atom's shortest bond.", "A label such as O4 counts that element's sites, in the structure's order.", "The values with spin–orbit coupling rest on a further run, with no atom moved and the spins started along c. All the others leave it out. That run, and the one without it on the same k-points, are VASP's in r²SCAN, since our DFT code can't add it with our PAW files that hold 4f electrons in the core. VASP's hold them there too.", "Dy is calculated as trivalent, with its 4f electrons held in the core, so their moment and levels are left out. Its PAW file is pslibrary's, regenerated with an added f projector that was set by agreement with VASP.", "The ground state's values with spin–orbit coupling are our DFT code's without it, plus the changes that VASP finds in r²SCAN, since our DFT code can't add it with our PAW files that hold 4f electrons in the core."], "caution": "Some of these results are doubtful; see the notes after them.", "values": {"magnetic_order_without_4f_moments": "antiferromagnetic", "kind_of_order_is_decided_in_this_method": true, "net_moment_without_4f_moments_μB_per_formula_unit": 0.0, "site_moments_without_4f_moments_μB": {"Cu": [0.69, -0.69], "O4": [0.07, -0.07], "O6": [0.06, -0.06]}, "with_spin_orbit": {"sizes_of_spin_moments_without_4f_moments_μB": {"Cu": 0.68}}, "without_it_on_the_same_k_points": {"sizes_of_spin_moments_without_4f_moments_μB": {"Cu": 0.69}}, "list_of_orders": [{"order": "the ground state's order (spins opposed in all of the Cu–Cu pairs at 5.16 Å, none at 7.83 Å and none at 8.12 Å)", "energy_meV_per_magnetic_atom": -3.0}, {"order": "spins opposed in all of the Cu–Cu pairs at 5.16 Å, all at 7.83 Å and all at 8.12 Å", "energy_meV_per_magnetic_atom": -3.0}, {"order": "spins opposed in all of the Cu–Cu pairs at 5.16 Å, all at 7.83 Å and none at 8.12 Å", "energy_meV_per_magnetic_atom": -2.9}, {"order": "spins opposed in all of the Cu–Cu pairs at 5.16 Å, none at 7.83 Å and all at 8.12 Å", "energy_meV_per_magnetic_atom": -2.9}, {"order": "parallel spins", "energy_meV_per_magnetic_atom": 0}]}, "structure": {"cell": {"a": 5.159, "b": 7.832, "c": 8.118, "alpha": 62.38, "beta": 74.08, "gamma": 85.28}, "sites": [["Dy", "2i", 0.066, 0.2501, 0.5209], ["Cu", "1a", 0, 0, 0], ["Te", "2i", 0.4926, 0.7273, 0.1531], ["S", "2i", 0.257, 0.7459, 0.7504], ["O", "2i", 0.1413, 0.743, 0.9371], ["O", "2i", 0.1485, 0.5837, 0.7385], ["O", "2i", 0.1763, 0.921, 0.5934], ["O", "2i", 0.2524, 0.9275, 0.1569], ["O", "2i", 0.2536, 0.5591, 0.3888], ["O", "2i", 0.2708, 0.1866, 0.7562], ["O", "2i", 0.4469, 0.2599, 0.287]], "relaxed_in": "r²SCAN", "starting_structure": "a measured one from the Crystallography Open Database"}, "ground_state": {"method": "r²SCAN", "program": "our DFT code", "energy_above_hull_meV_per_atom": 0}, "notes_on_the_results": {"notes": ["By their coarse meshes of k-points, the list's energies can be several meV off.", "Spins are opposed in all of the Cu–Cu pairs at 5.16 Å. The spins form alternating (100) layers, 5.0 Å apart.", "This is the lowest state found from nine collinear starts. The list's distances and energies, per Cu, are from rougher runs with fewer k-points, on the structure relaxed from parallel spins. With the full k-points, and relaxed only where that promised a gain, this state lies 3.0 meV per Cu below parallel spins. Relaxing this order promised next to no gain, so its structure is the one to which the parallel start relaxed. The list leaves out further states, from 0.0 up.", "Without a U, the gap in r²SCAN of a compound with moments on an open d shell can be several times too narrow."]}}